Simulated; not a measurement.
{"formula": "K2NaLiSe2", "space_group": "Ibam", "property": "relaxed structure and formation energy", "method": {"name": "r²SCAN+rVV10", "program": "dft"}, "notes": ["A learned potential took the relaxation's first steps, and DFT finished it. No distortion of lower symmetry was looked for, except any that an order of spins or orbitals brings, so the crystal may be unstable against one.", "The hull is built from a list of measured and predicted phases of these elements, in the same method. Most of those were relaxed by a learned potential and then loosely by DFT, which in a few left the potential's cell as it was.", "The formation energy is relative to bcc K, bcc Na, bcc Li and trigonal Se.", "Our list of phases has no other structure of this formula, so none was compared.", "The gap in r²SCAN+rVV10 is typically 20 to 30% too narrow, by our tests."], "structure": {"cell": {"a": 6.558, "b": 14.719, "c": 6.501}, "sites": [["K", "8j", 0.2491, 0.3274, 0], ["Na", "4a", 0, 0, 0.25], ["Li", "4b", 0.5, 0, 0.25], ["Se", "8j", 0.2296, 0.6032, 0]], "relaxed_in": "r²SCAN+rVV10", "before_relaxation": {"source": "a calculated one from the Alexandria database", "space_group": "Ibam", "cell": {"a": 6.651, "b": 15.006, "c": 6.574}, "sites": [["K", "8j", 0.2466, 0.3271, 0], ["Na", "4a", 0, 0, 0.25], ["Li", "4b", 0.5, 0, 0.25], ["Se", "8j", 0.2284, 0.603, 0]]}}, "values": {"formation_energy_eV_per_atom": -1.349, "energy_above_hull_meV_per_atom": 17, "cohesive_energy_eV_per_atom": 3.02, "band_gap_eV": 2.92, "gap_is_direct": false, "least_direct_gap_eV": 2.94, "density_g_per_cm3": 2.82, "volume_Å3_per_atom": 26.15, "magnetic_order": "none", "dimensions_of_bonding": 3, "is_polar": false, "nearest_neighbours_Å": {"Li–Se": 2.69, "Na–Se": 2.85, "K–Se": 3.3}, "neighbours": {"K": "5 Se (2 at 3.30, 2 at 3.41 and 1 at 3.57 Å), 2 Li at 3.43 Å and 2 Na at 3.44 Å [1 more Se at 4.06 Å]", "Na": "4 Se at 2.85 Å [NaSe₄ tetrahedron, angles 103 to 115°]", "Li": "4 Se at 2.69 Å [LiSe₄ tetrahedron, angles 106 to 112°]", "Se": "2 Li at 2.69 Å, 2 Na at 2.85 Å and 5 K (2 at 3.30, 2 at 3.41 and 1 at 3.57 Å)"}, "shortest_distances_of_other_pairs_Å": {"Na–Na": 3.25, "Li–Li": 3.25, "Na–Li": 3.28, "K–K": 3.97}, "lowest_mixture_of_other_formulas": [{"formula": "KLiSe", "space_group": "P4/nmm", "share_of_atoms": 0.5, "formation_energy_eV_per_atom": -1.415, "structure_is_from": "the Materials Project"}, {"formula": "KNaSe", "space_group": "Pnma", "share_of_atoms": 0.5, "formation_energy_eV_per_atom": -1.317, "structure_is_from": "the Materials Project"}], "energy_above_that_mixture_meV_per_atom": 17}, "notes_on_the_results": {"notes": ["Through its 4 Se, Na shares edges with 2 Na and 2 Li, and corners with 4 Li. Through its 4 Se, Li shares edges with 2 Na and 2 Li, and corners with 4 Na. That count leaves out K.", "No moments survive from a start with parallel spins.", "The band gap is indirect, from the zone-boundary point k = (0, 1, 0) to Γ. The least direct gap lies at Γ. Here k is in the reciprocal axes of the conventional cell."], "on_the_method": {"known_error": "On compounds with a large volume per atom in our tests, it missed measured formation enthalpies by 0.06 eV per atom and volumes by 1.7% on average. Its competing phases and elements may have used any of our builds. Put on one zero, their energies agreed within 0.13 meV per atom in nine of ten, but about one magnetic run in fifty ended in another state."}}, "run_times": {"relaxation_and_ground_state": ["The learned potential PET-MAD, first guess at the structure, which DFT may not use (12 atoms): 14 s on 4 vCPUs (AMD EPYC).", "r²SCAN+rVV10 single point, 2 runs (12 atoms): 27 s (128 k-points) and 28 s (32 k-points, spin-polarised) on 4 vCPUs (Intel Xeon).", "r²SCAN+rVV10 relaxation (12 atoms, 32 k-points, 5 steps): 25 s on 4 vCPUs (Intel Xeon).", "r²SCAN+rVV10 single point with band energies (12 atoms, 32 k-points, bands at 60 k-points): 5 s on 16 vCPUs (AMD EPYC).", "r²SCAN+rVV10 single point with band energies (12 atoms, 32 k-points, bands at 8 k-points): 21 s on 4 vCPUs (Intel Xeon).", "Together these used 9.0 vCPU-minutes."]}}